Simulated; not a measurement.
{"formula": "Hf4Ni15Ga", "space_group": "P4/mmm", "property": "plasma frequency and Fermi velocity", "method": {"name": "r²SCAN", "program": "The DFT code and BoltzTraP2 26.3.1", "known_error": "In our tests on 28 metals, its plasma frequencies missed the measured ones by 13% in the median and were mostly too high, most of all in the magnets Fe and FeSn, at 1.7 and 2.6 times the measured."}, "notes": ["BoltzTraP2 interpolated the bands from 240 irreducible k-points. The sums over the Fermi surface are at 300 K, without spin–orbit coupling. The plasma frequency is Drude's, unscreened. All electrons are taken to have one mean free path λ, which isn't calculated. Correlations that make electrons heavier are left out.", "These are the figures of the magnetic order that is given, and can change much with that order."], "caution": "The crystal's structure or ground state is in some doubt; see the notes after the results.", "structure": {"cell": {"a": 3.677, "c": 18.154}, "sites": [["Hf", "2g", 0, 0, 0.1924], ["Hf", "2g", 0, 0, 0.3975], ["Ni", "1c", 0.5, 0.5, 0], ["Ni", "2e", 0, 0.5, 0.5], ["Ni", "2h", 0.5, 0.5, 0.1947], ["Ni", "2h", 0.5, 0.5, 0.3988], ["Ni", "4i", 0, 0.5, 0.0921], ["Ni", "4i", 0, 0.5, 0.2964], ["Ga", "1a", 0, 0, 0]], "relaxed_in": "r²SCAN", "starting_structure": "a calculated one from the Alexandria database"}, "values": {"plasma_frequency_eV": 1.87, "rms_fermi_velocity_1e5_m_per_s": 2.35, "resistivity_times_mean_free_path_1e-16_ohm_m2": 48.3, "lowest_plasma_frequency_eV": 1.1, "highest_plasma_frequency_eV": 2.16, "resistivity_times_mean_free_path_along_best_axis_1e-16_ohm_m2": 35.8, "resistivity_times_mean_free_path_along_worst_axis_1e-16_ohm_m2": 161, "spin_polarisation_of_current_percent": 22}, "ground_state": {"method": "r²SCAN", "program": "dft", "energy_above_hull_meV_per_atom": 13, "magnetic_order": "ferromagnetic", "kind_of_order_is_decided_in_this_method": false}, "notes_on_the_results": {"notes": ["The plasma frequency is 2.16 eV in the ab plane and 1.10 along c, with a root mean square of 1.87.", "The resistivity times λ is 35.8 × 10⁻¹⁶ Ω m² in the ab plane and 161 along c, with a harmonic mean of 48.3.", "The mean plasma frequency is 1.46 eV for the majority spin and 1.17 eV for the minority spin, which add in squares. In these sums the two spins have 0.04 and 0.26 states per eV and atom, with root-mean-square velocities of 5.09 and 1.58 × 10⁵ m/s. With one relaxation time, the current's spin polarisation is 22%, in favour of the majority spin.", "The remaining notes are on the crystal's structure and ground state.", "The magnetic order is undecided, since the lowest states are too close to rank with confidence. DFT often gives a metal weak moments that the real one lacks, so this one's may not be real."]}, "run_times": {"this_property": ["r²SCAN single point with band energies, 7 runs (20 atoms, 900 k-points, spin-polarised): from 2.0 min (bands at 45 k-points) to 3.7 min (bands at 240 k-points) on 16 vCPUs (Intel Xeon), summing to 20 min.", "BoltzTraP2, band interpolation and Boltzmann transport, 3 runs (20 atoms, 26 bands): from 6 s (45 irreducible k-points) to 13 s (240 irreducible k-points) on 4 vCPUs (AMD EPYC), summing to 30 s.", "Together these used 5.4 vCPU-hours."]}}